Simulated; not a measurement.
{"property": "migration barrier of a dopant or an impurity", "host": "HfSiO4", "host_structure": "zircon-type", "guest": "Al", "defect": "interstitial Al", "charge": 1, "unpaired_electrons": 0, "choice_of_charge": "A rough first look in r²SCAN tried the charges +3 and +1. This one was taken as the lowest of those over part of the gap. It needn't be the stable one at a given Fermi level.", "definition": "The highest point of the lowest path that was found on which the guest can travel without end in at least one direction, counted from the defect's lowest form (a form is a relaxed local minimum), at a fixed charge and spin. As for diffusion in equilibrium, the path needn't pass through that form, though a guest that starts there has to get out of it first. The guest may take a host atom's site while that atom stays beside it (within 3.3 Å for the lowest form, unless the path has a lower one, and about 4.7 Å on the way, or 0.3 Å more in the larger cell). It leaves out the energy to form the defect, and any trapping at others.", "method": "Plane-wave PAW DFT in our DFT code, on the host's r²SCAN lattice, with the supercell fixed and all atoms free. Forms were relaxed from many starts and joined by climbing-image elastic bands, in r²SCAN at 420 eV, in 96 sites with one mean-value k-point. The search then went on from its low forms and hops in 324 sites with the Γ point. In all it took 147 relaxations and 119 bands in r²SCAN. r²SCAN's barrier is from single points on the deciding structures, at 520 eV with one mean-value k-point. HSE06's adds to each of those the change from r²SCAN to HSE06 in the 96-site cell, where both relaxed the forms and the bands. HSE06 had no search of its own. The barrier has no spin polarisation. Single points at 420 eV, with the searches' k-points, then tested the lowest form and the highest saddle against r²SCAN's triplet and, if that lay under 2.5 eV above, against a start with opposite spins. Warnings about magnetism can come from those. A charged cell has a uniform background, and no correction, which would nearly cancel in a barrier. There is no zero-point, thermal, spin–orbit or added dispersion term.", "known_errors": "Against measured barriers of interstitials, r²SCAN missed 13 in covalent semiconductors, mostly silicon, by 0.11 eV on average (at worst 0.75 too low); 5 of H, Li and He in TiO₂, SnO₂ and In₂O₃ by 0.42 eV on average (at worst 1.15 too low); and 10 loosely measured ones, most in nitrides, by 0.43 eV on average (at worst 1.15 too low). HSE06 did about as well. None was of a halogen or in HfO₂, ZrO₂ or Al₂O₃, and a measured barrier can include trapping or be along a harder direction. The search can miss a lower form or path. A second one, with other random starts and twice the effort, moved 3 of 97 barriers by over 0.1 eV. VASP, on the same structures, came within 0.02 eV of 18 r²SCAN barriers of closed-shell defects in hosts with a gap, on average, and 0.11 at worst.", "migration_barrier_eV": {"r2SCAN": 1.76, "HSE06": 1.82}, "r2SCAN_barrier_is_for_travel": "in all three dimensions", "directions": {"about": "These are r²SCAN's as relaxed, and those by extent count from form A. Directions and planes are in the conventional cell, and stand for their equivalents, which together may span more dimensions than one path does. All but the lowest had a lighter search, and so are upper bounds.", "r2SCAN_barriers_by_extent_of_travel_eV": {"in all three dimensions": 1.76}}, "path": {"about": "Structures and energies here are r²SCAN's as relaxed, before the final single points, and energies count from form A. A letter stands for all of a form's copies by symmetry, and a hop may be taken either way. Up to five of the lowest forms are listed, with those on the path. Other atoms than those named may lie well off their sites.", "forms": {"A": {"r2SCAN_energy_eV": 0.0, "is": "Al between the sites. Nearest to the guest are 4 O at 1.69 to 1.80 Å."}, "B": {"r2SCAN_energy_eV": 0.43, "is": "Al between the sites. Nearest to the guest are 6 O at 1.72 to 2.14 Å."}, "C": {"r2SCAN_energy_eV": 0.6, "is": "Al on a site of Si, with a displaced Si atom 3.3 Å from it. Nearest to the guest are 4 O at 1.71 to 1.74 Å."}, "D": {"r2SCAN_energy_eV": 0.82, "is": "Al between the sites. Nearest to the guest are 5 O at 1.79 to 2.15 Å."}, "E": {"r2SCAN_energy_eV": 0.99, "is": "Al on a site of Si, with a displaced Si atom 2.5 Å from it. Nearest to the guest are 4 O at 1.67 to 1.80 Å."}, "F": {"r2SCAN_energy_eV": 1.36, "is": "Al between the sites. Nearest to the guest are 4 O at 1.71 to 1.83 Å."}}, "hops": [{"hop": 1, "between": ["F", "A"], "largest_moves": "O by 0.7 Å and O by 0.6 Å", "r2SCAN_energies_along_it_eV": [1.36, 1.24, 0.69, 0.18, 0.0]}, {"hop": 2, "between": ["D", "F"], "largest_moves": "Si by 1.1 Å and Al by 0.9 Å", "r2SCAN_energies_along_it_eV": [0.82, 1.02, 1.42, 1.67, 1.43, 1.36]}, {"hop": 3, "between": ["D", "D"], "largest_moves": "O by 1.0 Å and O by 1.0 Å", "r2SCAN_energies_along_it_eV": [0.82, 1.16, 1.76, 1.17, 0.82], "is_the_highest": true}, {"hop": 4, "between": ["A", "A"], "largest_moves": "Si by 1.6 Å", "r2SCAN_energies_along_it_eV": [0.0, 0.55, 1.15, 1.27, 1.22, 0.57, 0.0]}], "a_sequence_of_hops_that_repeats": [1, 2, 3, 2, 1, 4], "at_the_highest_saddle": "Nearest to the guest are 4 O at 1.86 to 1.87 Å."}, "r2SCAN_as_relaxed_by_sites_in_the_supercell_eV": {"96": 1.89, "324": 1.76, "96, for the larger cell's form and saddle": 1.89}, "structures": {"about": "The cells are the host's r²SCAN ones. The atoms are those within 4.5 Å of the guest, in Å from it, as r²SCAN relaxed them. The saddle needn't lie beside the lowest form.", "space_group": "I4_1/amd (141)", "conventional_cell_ang": [[6.582, 0.0, 0.0], [0.0, 6.582, 0.0], [0.0, 0.0, 5.971]], "supercell_ang": [[-9.872, 9.872, 8.957], [9.872, -9.872, 8.957], [9.872, 9.872, -8.957]], "lowest_form": ["Al 0.00 0.00 0.00", "O 0.01 -1.22 -1.16", "O 1.37 -0.08 1.07", "O -1.70 -0.07 0.55", "O 0.14 1.74 -0.42", "O -1.99 0.76 -1.82", "Si 2.39 -1.42 0.49", "Si -1.94 -1.38 1.58", "O -0.69 2.00 1.93", "Si 1.43 2.00 -1.47", "Hf -2.02 -1.41 -1.59", "Hf -2.07 2.11 0.05", "O 1.43 0.78 -2.52", "Hf 1.46 2.08 1.65", "O -0.72 -1.36 2.64", "O 2.56 -1.35 -1.13", "O 1.39 -2.51 1.21", "O -1.98 -2.51 0.44", "O 2.57 2.03 -0.32", "Hf 1.33 -1.33 -2.92", "Hf 1.34 -1.35 3.20", "O -0.76 -1.34 -3.43", "O 1.34 0.78 3.46", "Si -1.95 1.96 -2.92", "Si -1.90 1.98 3.02", "O -1.93 3.19 -1.84", "O -3.13 1.98 1.94", "O 1.32 3.22 -2.48", "O -3.17 -1.28 2.60", "O -4.02 -1.27 -1.01", "O -1.96 -3.43 -1.89", "O 1.32 4.06 1.11", "O 1.31 -3.38 -2.53", "O 3.47 1.94 1.99", "O -0.72 1.95 -3.98"], "highest_saddle": ["Al 0.00 0.00 0.00", "O -0.27 -1.80 -0.36", "O -0.27 1.80 0.36", "O 1.42 -0.36 1.16", "O 1.42 0.36 -1.16", "Si -1.69 -1.48 0.73", "Si -1.69 1.48 -0.73", "O -1.80 -0.41 2.01", "O -1.80 0.41 -2.01", "Hf 1.80 -1.88 -0.88", "Hf 1.80 1.88 0.88", "Si 1.62 -1.64 2.22", "Si 1.62 1.64 -2.22", "O 0.47 -1.72 -2.69", "O 0.47 1.72 2.70", "Hf -1.67 -1.70 -2.34", "Hf -1.67 1.70 2.34", "O -2.84 -1.71 -0.40", "O -2.84 1.71 0.40", "O 1.74 -2.84 1.13", "O 1.74 2.84 -1.13", "O -1.63 -2.78 1.77", "O -1.64 2.78 -1.77", "O 0.43 1.67 -3.31", "O 0.43 -1.67 3.31", "O 3.76 1.61 0.33", "O 3.76 -1.61 -0.33", "O 2.90 -1.69 -2.70", "O 2.90 1.69 2.70", "O 1.73 -3.83 -1.20", "O 1.73 3.83 1.20", "Hf -1.66 -1.64 3.75", "Hf -1.66 1.64 -3.75", "Si 1.67 -1.68 -3.78", "Si 1.67 1.68 3.78", "O -1.61 -3.74 -1.86", "O -1.61 3.74 1.86"]}, "warnings_in_any_run_including_those_set_aside": {"cutoff_below_recommended": "The cutoff of 420 eV is below the recommended 500 eV.", "changed_orbitals": "An atom's p, d or f electrons moved to other orbitals or atoms between two SCF runs.", "neb_electronic_states": "The barrier may be based on energies from two different electronic states.", "neb_end_point": "The first end point is at least 0.052 eV higher than another geometry on the same side of the energy maximum, so the barrier from this end point is underestimated.", "barrier_in_doubt": "The path is highest at an end point, so it has no barrier, to the accuracy of force_tolerance.", "lost_moment": "An atom or the cell lost its initial magnetic moment."}, "run_times": ["a first look at one charge, with several r²SCAN relaxations side by side, in our DFT code (97 atoms): 341 s on 16 vCPUs (AMD EPYC).", "a stretch of the search, which is many r²SCAN relaxations and elastic bands, in our DFT code, 5 runs (97 to 325 atoms): 4,166 to 7,102 s each on 16 vCPUs (AMD EPYC).", "r²SCAN single point, in our DFT code, 2 runs (97 atoms): 31 to 34 s each on 16 vCPUs (AMD EPYC).", "r²SCAN single point, at the higher cutoff and on the finer mesh, in our DFT code, 3 runs (325 atoms): 148 to 166 s each on 16 vCPUs (AMD EPYC).", "relaxations in r²SCAN and then in HSE06, in our DFT code (97 atoms): 119 s on 16 vCPUs (AMD EPYC).", "elastic bands in r²SCAN and then in HSE06, with their ends' relaxations, in our DFT code, 2 runs (97 atoms): 562 to 601 s each on 16 vCPUs (AMD EPYC).", "HSE06 single point, in our DFT code (97 atoms): 75 s on 16 vCPUs (AMD EPYC).", "r²SCAN single points that test a closed shell against spin-polarised states, in our DFT code (325 atoms): 530 s on 16 vCPUs (AMD EPYC).", "r²SCAN and HSE06 single points that test a closed shell against spin-polarised states, in our DFT code, 2 runs (97 atoms): 306 to 359 s each on 16 vCPUs (AMD EPYC)."]}